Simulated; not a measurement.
{"material": "amorphous Si₄₂Al₃₄Mg₂₄ oxide", "nominal_atomic_percent": {"Al": 13.13, "Mg": 9.27, "O": 61.39, "Si": 16.22}, "how_its_cells_were_made": "The learned potential PET-MAD-S 1.6 cooled 6 melts of about 99 atoms (starting temperature 3800 to 4400 K) at 83 to 97 K/ps, with its pressure corrected to DFT's, to 45% of their starting temperature, and then to 300 K in a few ps. VASP, in r²SCAN+rVV10 without spin, then relaxed each glass's atoms and volume at 0 K. Springs kept the hot anions from pairing. So fast a quench leaves more disorder than a real glass has, and the composition may really crystallise or unmix.", "cell": "Number 4 of 6. One cell's values scatter about the glass's.", "atoms_in_the_cell": {"Al": 14, "Mg": 9, "O": 62, "Si": 16}, "structure": {"method": "A learned potential's quench, last relaxed in r²SCAN+rVV10 by our DFT code.", "cubic_cell_side_angstrom": 10.662, "positions_angstrom": {"Al": [[6.6, 6.35, 6.6], [3.99, 6.99, 6.9], [1.15, 8.2, 1.63], [10.11, 8.63, 6.21], [3.26, 10.07, 7.81], [0.4, 0.33, 8.05], [10.38, 1.04, 0.42], [9.96, 2.09, 4.43], [10.36, 5.28, 5.76], [4.44, 7.19, 3.96], [7.37, 7.22, 3.58], [1.84, 0.77, 3.1], [7.55, 9.06, 7.92], [2.59, 1.27, 5.8]], "Mg": [[2.02, 5.25, 3.49], [1.34, 7.41, 7.52], [7.68, 5.9, 0.61], [5.13, 1.84, 3.02], [7.67, 4.39, 4.84], [4.0, 5.04, 1.34], [8.94, 9.12, 2.06], [10.29, 8.79, 9.66], [6.22, 2.73, 10.53]], "O": [[5.77, 8.06, 3.07], [9.81, 2.65, 0.19], [10.14, 4.64, 7.62], [5.13, 6.99, 5.59], [7.57, 6.39, 5.08], [9.73, 5.35, 4.1], [2.62, 2.74, 10.45], [3.21, 2.95, 5.74], [3.84, 5.83, 3.11], [5.89, 0.15, 2.74], [0.3, 0.15, 9.76], [2.19, 4.07, 1.94], [8.33, 9.55, 9.45], [2.95, 7.98, 4.38], [10.34, 8.57, 0.9], [5.2, 3.43, 1.58], [0.23, 6.94, 9.01], [0.8, 4.61, 9.87], [0.59, 9.22, 5.06], [4.18, 0.42, 6.63], [5.11, 6.11, 7.96], [3.42, 5.2, 9.92], [0.79, 6.75, 2.68], [3.05, 8.39, 7.3], [6.68, 0.9, 10.43], [10.55, 6.94, 6.23], [7.64, 3.64, 1.2], [1.01, 1.63, 4.47], [9.34, 3.38, 5.68], [6.79, 5.58, 2.64], [8.1, 3.0, 8.16], [8.53, 9.45, 6.36], [0.1, 9.24, 7.72], [1.24, 4.5, 5.34], [4.5, 7.68, 9.76], [6.56, 3.17, 3.73], [5.78, 5.7, 0.1], [3.24, 1.7, 2.41], [6.44, 10.57, 5.29], [10.32, 1.79, 7.48], [8.95, 0.19, 1.03], [5.63, 3.5, 8.91], [8.93, 0.72, 4.63], [6.74, 4.55, 6.6], [1.92, 0.47, 7.24], [2.81, 10.66, 4.51], [1.56, 9.6, 2.73], [7.07, 9.16, 1.06], [2.24, 3.62, 7.97], [6.19, 10.13, 7.84], [9.51, 2.78, 2.91], [3.33, 10.0, 9.53], [9.83, 4.97, 1.54], [7.4, 7.4, 7.71], [8.1, 8.98, 3.86], [2.35, 7.99, 0.44], [8.82, 5.49, 9.82], [2.77, 5.77, 6.74], [4.4, 9.31, 1.2], [8.72, 7.1, 2.36], [1.04, 1.46, 1.59], [6.23, 2.02, 6.73]], "Si": [[9.29, 3.43, 1.47], [10.25, 5.49, 9.19], [1.99, 9.24, 4.31], [4.82, 6.11, 9.55], [5.75, 9.43, 2.05], [9.46, 3.11, 7.34], [7.96, 10.17, 4.95], [7.68, 10.4, 0.05], [6.56, 3.31, 7.65], [3.62, 8.79, 10.54], [5.8, 0.48, 6.67], [6.5, 4.03, 2.38], [2.44, 4.19, 6.45], [9.96, 6.08, 2.69], [2.29, 2.58, 1.38], [2.27, 4.06, 9.52]]}}, "density": {"method": "The volume that VASP's r²SCAN+rVV10 gave after the learned potential's quench.", "known_error": "It was 4% from the measured density (root mean square) in 45 oxide glasses and dense films.", "g_per_cm3": 2.79}, "thermal_conductivity": {"method": "Calculated by the harmonic theory of Allen and Feldman, in r²SCAN+rVV10 without spin, by our plane-wave PAW DFT code. That relaxed the cell's atoms again at its volume, to 0.003 eV/Å, and found its force constants by perturbation theory, at 500 eV and Γ. They were interpolated to 4×4×4 wavevectors, with the long-ranged forces of the Born charges. A mode's diffusivity sums its couplings to the others by the heat flux, and we gave that sum's delta function a Gaussian's standard deviation of 1.4 meV, which is four spacings of the lower half of the modes. The modes have Bose–Einstein statistics, and the structure is frozen at every temperature. Anharmonicity, the long free paths of sound waves, any electrons' heat and a film's interfaces are left out.", "known_error": "It usually reads low, and it failed its check on films. For about 55 bulk oxide glasses at room temperature, it gave a median 0.8 of the measured value, and 0.65 to 1.1 for eight in ten. About a quarter of those were measured as diffusivities, which we multiplied by our own heat capacities. For 19 oxide and nitride films the median was 0.8 too, but that range was 0.5 to 1.6, and it predicted the changes between one laboratory's films no better than assuming none. In–Zn and In–Ga–Zn oxides read 0.45 to 0.75, and no oxide of Hf or Zr could be checked. Other temperatures are nearly unchecked, and the cold values can be much lower still, as Si₃N₄'s was at 100 K.", "at_300_k_w_per_m_k": 1.13, "along_x_y_and_z_at_300_k_w_per_m_k": [1.04, 1.21, 1.14], "by_temperature_w_per_m_k": {"100 K": 0.521, "150 K": 0.758, "200 K": 0.925, "250 K": 1.04, "300 K": 1.13, "400 K": 1.24, "500 K": 1.31, "600 K": 1.35}}, "dielectric_response": {"method": "Perturbation theory in r²SCAN+rVV10 by our DFT code, on a shifted 2×2×2 mesh, with the ions' part from the harmonic modes at Γ. One soft mode can dominate that part in a cell.", "known_error": "These weren't themselves checked against measurements. In 356 oxide cells both constants were a median 2% above those of a method in VASP, whose static constant erred by about 25% against measured oxides. That one was 1.6 to 1.8 times too high for five of nine films with much La or Zr, and only 0.4 to 0.6 of the four highest measured constants, those of Nb₂O₅, SrTa₂O₆, LaLuO₃ and a bismuth borate.", "electronic_dielectric_constant": 2.58, "static_dielectric_constant": 6.68, "mean_born_charges_e": {"Al": 2.73, "Mg": 2.04, "O": -1.72, "Si": 3.13}}, "run_times": ["r²SCAN+rVV10 relaxation, perturbation theory with a field and Allen–Feldman sums in our DFT code (101 atoms): 415 s on 16 vCPUs (AMD EPYC)."]}